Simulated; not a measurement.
{"property": "adsorption energy", "adsorbate": "RuCpEt(CO)2", "adsorbate_name": "dicarbonyl(cyclopentadienyl)(ethyl)ruthenium", "adsorbate_formula": "C9H10O2Ru", "surface": "TiN(111), with a full layer of O in the places of the next N", "series": ["Adsorption of compounds of Ru on TiN(111), with a full layer of O in the places of the next N, changing the ligands", "Adsorption of RuCpEt(CO)2 on TiN(111), changing how the surface is ended"], "definition": "The energy of the slab with one adsorbate, less those of the relaxed clean slab and the free adsorbate, so that a negative one means binding. It has no zero-point, thermal or spin–orbit term.", "method": "Plane-wave PAW DFT, with a dipole correction and Gaussian smearing of 0.2 eV, extrapolated to none. r²SCAN+rVV10 relaxed the slabs at a cutoff of 570 eV with a shifted 2×2 mesh, and their energies are single points with a shifted 3×3 mesh. rev-vdW-DF2 and vdW-DF2 each relaxed the lowest structure and its references again, with no search of its own (so a looser form may be lower in it) and with the slab scaled to its own lattice, at 510 eV (570 for vdW-DF2). The free adsorbate is in a box, at Γ with 0.01 eV of smearing, relaxed from a conformer that the learned potential OrbMol chose. The DFT code's cutoffs are the middle of a smooth edge, and its single points have its search for lower electronic states. The slab's runs have no spin, and that with the adsorbate was tested for a magnetic state.", "slab": "The slab was cut from the bulk crystal, with 7 atomic layers, of which 4 are Ti. The lowest 3 are held at the bulk's places. A held layer of O covers its back. Its cell has 48 Ti, 36 N and 24 O, and one adsorbate on one side, which is 1.08 per nm².", "search": "The learned potential PET-MAD with D3 and another learned potential proposed poses from 240 starts and 48 further moves. DFT took a few steps in 14 trials, and went on to relax 5. The search was for the whole molecule, and didn't look for its reactions, whose products may lie much lower. A further search with PET-MAD, from 80 more starts, let the molecule's ligands slip on its metal, and DFT's trials include its best whole poses. Starts were put in contact, so a barrier may lie between the gas and a structure here.", "known_errors": "This sort of face wasn't checked against measurements. On others r²SCAN+rVV10 mostly bound small adsorbates too strongly, with mean errors of 23% for atoms, radicals and CO on bare metals, 31% for other molecules there and 41% on bare conducting compounds. Against the RPA on its own structures, on Cu, Ru, Mo and TiN, r²SCAN+rVV10 bound molecules more strongly by 0.42 eV on average (44%, in 38 cases), and atoms and radicals by 0.45 eV (12%, in 17). rev-vdW-DF2 did so by 21% and 13%. In 70 random cases, two searches that were at least as thorough as this one differed by over 0.05 eV in five (by up to 1.2 eV, or about 50%), and in a sixth only one of them found a minimum with the molecule whole. So a lower structure is missed in a few per cent or more. In 25 cases, 1.3 to 2 times the area moved the energy by 0.02 eV on average (1%), and 0.19 at most. On ten metallic faces two more held layers moved CO's and O's energies by 0.06 eV on average (2%), and by 0.13 at most.", "notes": ["The full, ordered layer is an idealised ending."], "adsorption_energy_eV": {"r²SCAN+rVV10": -0.65, "rev-vdW-DF2": -0.55}, "log10_of_the_desorption_rate_per_s": {"about": "Only an estimate, which takes the binding energy for the barrier. Its prefactor of 1e16 per second is assumed, and could be off by two or three powers of ten. Each 0.1 eV of error in the energy is about another, and r²SCAN+rVV10 mostly binds too strongly, so the true rate is probably higher, and may lie outside the range. A reaction may come first.", "150 °C": {"r²SCAN+rVV10": 8, "range_over_the_functionals": [8, 9]}, "300 °C": {"r²SCAN+rVV10": 10, "range_over_the_functionals": [10, 11]}}, "in_r²SCAN+rVV10": {"geometry": {"about": "A bond here is a distance within 0.4 Å of the sum of two covalent radii, or 0.3 Å with H.", "binding": "No atom of it is within bonding distance of the surface, and it has no ordinary hydrogen bond.", "pair_that_comes_nearest_to_a_bond_ang": {"adsorbate O to surface Ti": 3.56}, "height_of_its_lowest_O_over_the_outermost_O_ang": 2.64, "its_most_changed_bonds_free_and_adsorbed_ang": {"Ru–C": [[2.291, 2.303], [2.288, 2.278], [2.294, 2.304], [1.847, 1.854]]}, "largest_move_in_the_slab_but_for_H_ang": {"Ti": 0.04}, "shortest_distance_to_its_periodic_images_ang": 5.01}, "parts_of_the_energy_eV": {"straining_the_slab": 0.01, "straining_the_adsorbate": 0.02, "between_its_periodic_images_without_the_slab": -0.04, "joining_the_two_in_those_shapes": -0.64}, "rVV10's_term_within_the_whole_eV": -0.53, "bader_charges_e": {"net_on_the_adsorbate's_atoms": 0.06}, "dipole_of_the_free_adsorbate_debye": 3.34, "work_function_clean_and_covered_eV": [5.64, 5.46], "d_band_centre_of_the_clean_site_from_the_fermi_level_eV": {"Ti": 0.7}, "other_relaxed_structures": [{"binding": "Its Ru is bonded to 1 Ti of the surface; 1 of its C is bonded to 1 Ti of the surface. Within the slab 3 Ti–N bonds opened.", "closest_bonds": ["adsorbate Ru (which had bonds to 8 C) to surface Ti (which had 3 N and 3 O among its neighbours), 2.82 Å", "adsorbate C (which had bonds to 1 O and 1 Ru) to surface Ti (which had 3 N and 3 O among its neighbours), 2.75 Å"], "energy_from_the_same_zero_eV": -0.45}], "structure": {"about": "In Å, from the slab's nearest atom, with z along the outward normal.", "cell_ang": [[10.347, 0.0, 0.0], [-5.174, 8.961, 0.0], [0.0, 0.0, 30.0]], "adsorbate": ["Ru 0.34 3.09 4.04", "C -1.75 2.55 4.77", "C -0.83 1.58 5.29", "C -0.27 0.88 4.19", "C -0.84 1.41 2.99", "C -1.75 2.43 3.36", "H -2.35 3.22 5.36", "H -0.60 1.41 6.33", "H 0.45 0.08 4.25", "H -0.62 1.08 1.99", "H -2.33 3.04 2.67", "C 0.98 6.02 3.00", "C -0.12 4.97 3.09", "H 0.60 6.93 2.51", "H 1.83 5.67 2.41", "H 1.35 6.31 3.98", "H -0.46 4.69 2.09", "H -0.97 5.36 3.65", "C 1.11 4.03 5.43", "O 1.58 4.59 6.32", "C 1.97 3.03 3.16", "O 2.99 2.95 2.63"], "nearest_atoms_of_the_slab": ["O 0.00 0.00 0.00", "O 0.00 5.98 -0.02", "O 0.00 2.98 0.00", "O 2.58 4.48 -0.01", "O -2.58 1.50 0.00", "O -2.58 4.48 0.00", "O 2.58 1.49 -0.01", "O 2.58 7.47 0.00", "O 0.00 8.96 0.00", "Ti -1.72 0.01 -0.95", "Ti 0.86 4.49 -0.94", "Ti 0.86 1.50 -0.95", "O 5.17 2.99 0.00", "Ti 0.87 7.48 -0.92", "Ti -1.72 5.98 -0.93", "Ti 3.46 3.00 -0.89", "Ti -1.72 3.00 -0.93", "Ti 3.46 5.99 -0.93"]}}, "as_the_other_functionals_relaxed_it": {"rev-vdW-DF2": {"lattice_longer_by_percent": 0.1, "distance_from_its_H_to_Ti_ang": 3.33}, "vdW-DF2": {"lattice_longer_by_percent": 2.5, "distance_from_its_O_to_Ti_ang": 3.44, "note": "Relaxed again without the adsorbate, its slab ended 0.02 eV below its first form in this functional, and its energies count from that lower one."}}, "orbital_levels_from_the_vacuum_eV": {"about": "An empty level within 1.2 eV of the vacuum is left out.", "r²SCAN+rVV10": {"free_adsorbate": {"highest_filled": -5.7, "lowest_empty": -1.58}}}, "runs_below": "They are those on the slab with its adsorbate, and any that ran out of memory. The references' had like inputs, and are left out with their warnings. The first steps were stopped after six on purpose, which the DFT code can call a failure.", "run_times": ["relaxations with a learned potential, and not DFT (130 atoms): 56 s on one shared H100.", "search for poses with the learned potential PET-MAD-S 1.6.0 and D3, 2 runs (130 atoms): 1,072 to 1,730 s each on 16 vCPUs (AMD EPYC, Intel Xeon).", "r²SCAN+rVV10 first steps from several poses in the DFT code, 4 runs (130 atoms): 864 to 2,006 s each on 8 vCPUs (AMD EPYC, Intel Xeon).", "r²SCAN+rVV10 relaxation, 7 runs (130 atoms): 356 to 1,276 s each on 8 vCPUs (AMD EPYC, Intel Xeon).", "r²SCAN+rVV10 single point (130 atoms): 1,893 s on 16 vCPUs (Intel Xeon).", "r²SCAN+rVV10 single point, 4 runs (130 atoms): 538 to 1,231 s each on 8 vCPUs (AMD EPYC, Intel Xeon).", "run in the DFT code that needed more memory: 558 s on 8 vCPUs (AMD EPYC).", "rev-vdW-DF2 relaxation (130 atoms): 428 s on 8 vCPUs (AMD EPYC).", "rev-vdW-DF2 single point (130 atoms): 288 s on 8 vCPUs (Intel Xeon).", "vdW-DF2 relaxation (130 atoms): 711 s on 8 vCPUs (AMD EPYC).", "vdW-DF2 single point (130 atoms): 99 s on 16 vCPUs (AMD EPYC)."]}